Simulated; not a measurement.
{"formula": "NaInP2O7", "space_group": "P2_1/c", "property": "effective masses", "method": {"name": "r²SCAN without spin–orbit coupling or phonons, as the bare bands' conductivity masses, averaged over each edge's carriers at 300 K", "program": "The DFT code and BoltzTraP2 26.3.1", "known_error": "We have no test on bands as narrow as its holes', whose masses depend strongly on the functional, and whose real carriers often hop as small polarons, while in our tests the electrons' masses of 12 semiconductors were 8% off HSE06's."}, "notes": ["A carrier's mass is the harmonic mean over directions.", "The distance to the next band is the least at one k-point, among the states within 0.1 eV of the edge.", "The remaining notes are on the crystal's structure and ground state.", "The gap in r²SCAN is typically 20 to 30% too narrow, by our tests."], "values": {"electron_mass_mₑ": 0.5, "electron_masses_by_direction_mₑ": {"along c": 0.47, "along b": 0.5, "normal to the bc plane": 0.55}, "electron_density_of_states_mass_mₑ": 0.5, "effective_density_of_conduction_states_at_300_K_per_cm3": 8.7e+18, "conduction_bottom_at": "Γ", "distance_to_the_next_conduction_band_eV": 1.1, "hole_mass_mₑ": 3.4, "hole_masses_by_direction_mₑ": {"along c": 1.6, "along b": 4.2, "normal to the bc plane": 39}, "hole_density_of_states_mass_mₑ": 4.7, "effective_density_of_valence_states_at_300_K_per_cm3": 2.6e+20, "valence_top_at": "Γ", "distance_to_the_next_valence_band_eV": 0.06}, "structure": {"cell": {"a": 7.51, "b": 8.166, "c": 9.863, "beta": 112.19}, "sites": [["Na", "4e", 0.2163, 0.0199, 0.215], ["In", "4e", 0.2458, 0.0037, 0.7498], ["P", "4e", 0.1727, 0.7169, 0.9532], ["P", "4e", 0.4253, 0.2481, 0.0386], ["O", "4e", 0.0405, 0.5881, 0.8573], ["O", "4e", 0.1237, 0.609, 0.3937], ["O", "4e", 0.2, 0.7134, 0.1138], ["O", "4e", 0.3216, 0.2246, 0.8747], ["O", "4e", 0.3233, 0.1284, 0.5954], ["O", "4e", 0.371, 0.6661, 0.9356], ["O", "4e", 0.4686, 0.0885, 0.1259]], "relaxed_in": "r²SCAN", "starting_structure": "a measured one from the Crystallography Open Database"}, "ground_state": {"method": "r²SCAN", "program": "dft", "energy_above_hull_meV_per_atom": 0, "magnetic_order": "none"}, "run_times": {"this_property": ["r²SCAN single point with band energies, 5 runs (44 atoms, 3×3×3 k-mesh): from 20 s (bands at 39 k-points) to 65 s (bands at 320 k-points) on 16 vCPUs (AMD EPYC), summing to 3.8 min.", "BoltzTraP2, band interpolation and Boltzmann transport (44 atoms, 9 bands, 551 irreducible k-points): 5 s on 4 vCPUs (AMD EPYC).", "Together these used 60 vCPU-minutes."]}}